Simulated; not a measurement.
{"formula": "C15H11AgCl3N5O3", "space_group": "P-1", "property": "band gap under pressure", "method": {"name": "r²SCAN+rVV10, from cells of slightly less and more volume with the shape and atoms relaxed, at 0 K", "program": "dft", "known_error": "In our tests of r²SCAN on nine mostly stiff crystals without moments, the gap's dE/d ln V was on average 1.0 eV from the measured one and its dE/dP 7 meV per GPa, though a soft crystal's error per GPa can be many times that."}, "notes": ["Its molecules, chains or layers are only weakly bound to one another, so the modulus, and any slope per GPa, is rough.", "The remaining notes are on the crystal's structure and ground state.", "r²SCAN+rVV10 puts Cu's and Ag's filled d levels too high, so such a compound's gap is typically 0.6 to 1.1 eV too narrow, and can close."], "caution": "Some of these results are doubtful; see the notes after them.", "structure": {"cell": {"a": 8.099, "b": 9.499, "c": 12.378, "alpha": 79.38, "beta": 83.81, "gamma": 64.53}, "sites": [["Ag", "2i", 0.0816, 0.2972, 0.4549], ["C", "2i", 0.1177, 0.7642, 0.3223], ["C", "2i", 0.1592, 0.2279, 0.0136], ["C", "2i", 0.2173, 0.739, 0.2236], ["C", "2i", 0.2242, 0.4836, 0.2621], ["C", "2i", 0.2783, 0.5916, 0.1925], ["C", "2i", 0.3495, 0.9404, 0.4392], ["C", "2i", 0.3623, 0.6525, 0.996], ["C", "2i", 0.3692, 0.1743, 0.6578], ["C", "2i", 0.3916, 0.5457, 0.0938], ["C", "2i", 0.3843, 0.0207, 0.6878], ["C", "2i", 0.422, 0.623, 0.5612], ["C", "2i", 0.4207, 0.4781, 0.6036], ["C", "2i", 0.4696, 0.6072, 0.903], ["C", "2i", 0.4955, 0.8027, 0.4118], ["C", "2i", 0.5003, 0.6472, 0.4569], ["O", "2i", 0.0397, 0.6861, 0.7437], ["O", "2i", 0.0428, 0.8833, 0.6238], ["O", "2i", 0.0743, 0.8771, 0.7974], ["N", "2i", 0.0526, 0.8153, 0.7224], ["N", "2i", 0.0776, 0.6538, 0.3872], ["N", "2i", 0.1282, 0.5136, 0.3552], ["N", "2i", 0.3411, 0.0844, 0.4057], ["N", "2i", 0.4765, 0.1051, 0.3438], ["H", "2i", 0.0351, 0.2782, 0.0636], ["H", "2i", 0.0667, 0.877, 0.3515], ["H", "2i", 0.2473, 0.8329, 0.1747], ["H", "2i", 0.2342, 0.9351, 0.4902], ["H", "2i", 0.2526, 0.7699, 0.992], ["H", "2i", 0.2582, 0.3679, 0.2419], ["H", "2i", 0.2522, 0.2722, 0.6859], ["H", "2i", 0.2786, -0.0046, 0.7375], ["H", "2i", 0.3667, 0.7175, 0.61], ["H", "2i", 0.3616, 0.4619, 0.6853], ["H", "2i", 0.4438, 0.69, 0.8269], ["Cl", "2i", 0.1358, 0.0949, 0.9398], ["Cl", "2i", 0.189, 0.3821, 0.9212], ["Cl", "2i", 0.3423, 0.1259, 0.1047]], "relaxed_in": "r²SCAN+rVV10", "starting_structure": "a measured one from the Crystallography Open Database"}, "values": {"gap_slope_with_pressure_meV_per_GPa": -15.5, "gap_slope_with_log_volume_eV": 0.25, "least_direct_gap_slope_with_log_volume_eV": 0.22, "hydrostatic_bulk_modulus_GPa": 15.9}, "ground_state": {"method": "r²SCAN+rVV10", "program": "dft", "energy_above_hull_meV_per_atom": 462, "band_gap_eV": 1.76, "magnetic_order": "none"}, "notes_on_the_results": {"notes": ["With 2% less and more volume (steps of 0.02 in ln V), and the shape and atoms relaxed, the pressure changes by +0.35 and −0.29 GPa, which is a bulk modulus of 15.9 GPa. Each 1% of volume changes a by 0.75%, b by 0.16% and c by 0.10%, and the angles too.", "The r²SCAN+rVV10 gap changes by −5 meV when squeezed and by +5 meV when stretched, so dE/d ln V is 0.25 eV and dE/dP is −15.5 meV per GPa.", "The least direct gap changes by −5 meV when squeezed and by +4 meV when stretched, so its dE/d ln V is 0.22 eV and its dE/dP is −13.7 meV per GPa.", "A slope of under 1 eV in the volume is within the method's error, so even its sign is unsure."]}, "run_times": {"this_property": ["r²SCAN+rVV10 relaxation in a fixed cell, 11 runs (76 atoms, 60 k-points): from 41 s (1 step) to 3.0 min (9 steps) on 16 vCPUs, summing to 19 min.", "r²SCAN+rVV10 single point with band energies, 3 runs (76 atoms, 18 k-points, bands at 53 k-points): 21 to 38 s each on 16 vCPUs (AMD EPYC), summing to 85 s.", "Together these used 5.4 vCPU-hours."]}}